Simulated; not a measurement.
{"material": "amorphous SiO₂/largely crystalline HfO₂ with an oxide layer of 50% Ga and 50% Sr", "family": "dipole layers between amorphous silica and largely crystalline hafnia", "design": {"dopant": "Sr", "codopant": "Ga", "share": 50}, "added_cations_1e14_per_cm2": {"Ga": 3.63, "Sr": 3.63}, "method": "Learned potentials made this structure. NEP89 quenched the two films, and PET-MAD relaxed them, and then, with every mass set to 25 u, melted the middle of the stack at 5000 K, held it at 3200 K for 4.5 ps, cooled it to 1400 K in 9 ps and then to 100 K, and relaxed it. r²SCAN at 500 eV (PAW, Γ point, dipole correction) then relaxed it for up to 12 steps, towards 0.12 eV/Å. Atoms tagged 0 stayed where the potentials put them, and those tagged 2 moved as one body. The undoped stacks' and crystalline oxides' values were calculated beforehand in the DFT code, with the same PAW files. A threshold shift is the vacuum step of a blank, which is the same stack with a layer of HfO₂, less this stack's.", "check_against_measurements": "This method missed its check: for six elements, differences between mean shifts were 0.32 V off, where 0.25 was allowed and predicting no change gives 0.44. That supports a large change's direction, and not its size. The other quantities are unchecked. No measured shift was compared for Ga. Measured with Sr alone, in other stacks: the most negative of five caps of unknown dose (Kirsch et al., Applied Physics Letters, 2008), whose shifts were 0.25 to 0.6 V in size (Sivasubramani et al., VLSI Symposium 2007).", "limits": "There is no silicon channel, gate metal or fixed charge, and the layer was put at the interface by hand. The potentials have no explicit long-range electrostatics. PET-MAD's energies favour large dipoles more than r²SCAN's do, so it probably exaggerates differences between layers. The slab's free faces can set its gap. The melt's height is fixed by an assumed volume for each oxide, which the added thickness mostly repeats.", "note": "This is one small glass. Its step scatters from glass to glass by 0.6 to 1.2 V, depending on the layer, so only the mean of many is a prediction. A state's shares are as the DFT code divides it among the atoms, and another division would give other shares.", "zero_of_the_shifts": "The blank only adds HfO₂ to HfO₂, which should shift nothing, yet its vacuum step lies 0.26 ± 0.05 V from that of the stack with no layer, for an unknown cause. So the zero of these shifts is unsure by about that much, and those from the blank were mostly more negative than the measured ones.", "threshold_shift_of_all_cells_V": {"mean": -0.615, "standard_error": 0.08, "cells": 128, "mean_from_the_stack_with_no_layer": -0.35}, "r2SCAN": {"vacuum_step_hafnia_less_silica_eV": -1.049, "slab_gap_eV": 4.021, "highest_filled_state_shares": {"Si": 0.01, "O": 0.95, "Hf": 0.01, "Ga": 0.01, "Sr": 0.01}, "lowest_empty_state_shares": {"Si": 0.03, "O": 0.55, "Hf": 0.04, "Ga": 0.05, "Sr": 0.32}, "threshold_shift_V": 0.197, "largest_force_left_eV_per_angstrom": 0.115, "dopants": {"Ga": {"effective_coordination_number": 3.87, "oxygen_bond_angstrom": 1.854, "share_of_its_oxygens_on_Si": 0.19, "share_of_its_oxygens_on_Hf": 0.75}, "Sr": {"effective_coordination_number": 4.44, "oxygen_bond_angstrom": 2.482, "share_of_its_oxygens_on_Si": 0.43, "share_of_its_oxygens_on_Hf": 0.5}}, "Si_O_Si_bridges": 45, "oxygens_on_one_Si": 6, "O_O_bonds": 0}, "structure_from_the_learned_potentials": {"cell_angstrom": [10.5, 10.5, 29.0], "elements": "Si O Si O O O O O O Si O O O O Si Si O Si O Si O O O O Si O Si Si O O Si O O Si Si Si O O O Si O Si O O O Si Si Si Si O O O O O O O O O O O Si Si O O Si O O Si O O O O O O O Hf Hf O O Hf O O O Hf O O Hf O Hf O O Hf O Hf O O Hf Hf O O Hf O O Hf O O O O Hf Hf Hf O O O O O Hf O Hf O O O O O O O O Hf Hf O O O Hf Hf Hf O O O O O O Hf Hf O O Ga O Ga Ga Sr Sr Sr O O O O Sr O O Ga O O", "tags": "000101000011010100011110011110011111011001010010000110010001110111100011112121111121212121212111112212112121222211122122222112111221221212221222111111111111111111", "positions_angstrom": [[9.522, 5.212, 6.542], [1.116, 10.161, 7.753], [8.882, 2.516, 6.536], [2.891, 1.826, 11.861], [2.77, 6.05, 5.71], [5.135, 0.306, 15.705], [8.828, 3.955, 5.759], [6.67, 3.954, 9.108], [2.35, 8.626, 5.828], [1.227, 9.735, 6.163], [0.349, 5.65, 11.849], [8.447, 5.549, 12.758], [7.623, 1.512, 6.268], [4.251, 8.312, 10.128], [9.323, 7.994, 6.482], [3.477, 4.523, 9.26], [2.025, 3.406, 5.448], [4.542, 7.228, 8.993], [2.175, 1.933, 7.498], [2.358, 0.375, 11.373], [6.314, 2.238, 11.035], [0.574, 1.778, 9.522], [4.917, 2.712, 13.206], [5.944, 7.46, 8.174], [6.15, 8.318, 6.794], [2.945, 9.531, 12.065], [9.222, 5.566, 11.377], [10.053, 7.78, 9.58], [2.68, 0.326, 9.771], [8.635, 5.38, 7.91], [1.447, 2.0, 6.041], [7.184, 9.487, 10.858], [0.746, 0.357, 11.668], [6.321, 9.366, 12.269], [10.351, 1.63, 10.979], [3.284, 2.596, 13.238], [1.71, 0.561, 5.32], [4.24, 3.147, 9.624], [5.226, 8.116, 12.415], [3.375, 7.465, 6.278], [9.518, 6.581, 5.7], [6.014, 1.724, 12.548], [7.717, 8.217, 6.374], [4.526, 5.731, 9.556], [3.365, 7.484, 7.904], [2.111, 4.739, 6.424], [1.636, 6.166, 10.996], [8.258, 4.146, 8.885], [6.875, 0.624, 7.435], [3.033, 4.495, 7.719], [9.944, 7.774, 7.988], [8.832, 1.035, 10.703], [10.258, 2.656, 12.176], [5.924, 9.937, 6.887], [8.842, 2.826, 8.133], [9.689, 9.282, 10.012], [4.935, 7.755, 5.823], [0.576, 4.932, 6.922], [10.242, 9.147, 5.794], [1.059, 7.319, 9.994], [8.364, 10.191, 9.92], [5.792, 2.676, 9.564], [5.98, 1.523, 8.427], [9.007, 6.874, 10.424], [3.763, 8.199, 11.658], [8.968, 4.335, 10.329], [7.184, 9.216, 13.648], [1.67, 0.915, 8.65], [10.326, 1.927, 6.164], [8.086, 10.448, 8.28], [2.213, 4.866, 10.219], [2.81, 6.893, 11.89], [8.232, 10.37, 16.024], [10.399, 6.245, 18.009], [1.451, 4.62, 23.675], [1.492, 10.068, 18.375], [8.457, 6.066, 22.145], [10.168, 3.708, 17.814], [4.904, 8.67, 19.148], [10.375, 7.555, 19.572], [3.342, 5.66, 18.152], [1.502, 0.978, 19.969], [6.7, 2.23, 21.669], [10.086, 2.541, 19.593], [1.445, 2.177, 23.613], [8.417, 3.666, 19.708], [3.2, 3.473, 23.252], [1.532, 8.746, 19.974], [6.701, 3.48, 23.256], [1.461, 6.216, 19.936], [4.954, 9.871, 23.672], [3.106, 2.293, 19.521], [10.198, 7.472, 21.654], [3.186, 7.405, 19.403], [8.466, 1.102, 19.927], [10.163, 9.019, 18.103], [8.467, 10.444, 18.024], [3.56, 1.39, 16.191], [6.704, 10.2, 21.859], [8.457, 9.878, 23.67], [6.706, 2.517, 19.439], [3.204, 4.944, 21.86], [4.797, 3.43, 19.1], [6.603, 7.386, 19.531], [10.201, 10.199, 21.848], [10.237, 2.374, 15.21], [3.199, 2.223, 21.664], [8.723, 5.646, 15.945], [4.955, 0.814, 22.15], [10.204, 8.726, 23.238], [1.452, 0.811, 22.137], [10.193, 2.226, 21.658], [10.229, 1.103, 18.08], [6.932, 3.696, 17.666], [8.505, 6.481, 19.881], [8.453, 2.184, 23.621], [4.955, 6.062, 22.148], [7.215, 1.497, 13.629], [3.206, 8.725, 23.242], [6.715, 7.478, 21.663], [3.208, 7.471, 21.659], [3.206, 10.196, 21.851], [4.948, 4.623, 23.68], [1.645, 0.359, 16.434], [2.391, 8.315, 17.696], [1.454, 7.43, 23.607], [4.985, 1.13, 20.128], [1.455, 4.823, 18.133], [8.508, 5.083, 17.807], [8.464, 7.434, 23.62], [6.704, 4.95, 21.866], [6.644, 6.227, 17.872], [8.452, 0.818, 22.143], [1.454, 6.057, 22.141], [5.152, 4.785, 17.482], [4.947, 2.18, 23.626], [1.467, 3.572, 19.794], [4.96, 7.43, 23.618], [8.454, 4.628, 23.677], [10.203, 4.944, 21.856], [4.926, 6.326, 20.079], [6.71, 8.728, 23.248], [10.2, 3.474, 23.248], [1.455, 9.871, 23.662], [7.598, 8.97, 18.934], [5.167, 10.4, 18.744], [4.261, 3.323, 16.214], [3.313, 4.728, 15.236], [6.768, 0.14, 14.951], [0.664, 7.508, 16.169], [9.619, 0.759, 13.754], [6.952, 6.447, 14.458], [3.499, 0.596, 18.195], [2.733, 4.096, 13.569], [2.758, 1.634, 14.412], [4.842, 5.712, 15.613], [10.419, 4.347, 14.057], [1.681, 5.268, 15.981], [2.169, 2.768, 17.539], [0.614, 2.013, 16.673], [5.413, 0.212, 12.346], [6.59, 0.922, 18.114]]}, "structure_after_r2SCAN": {"cell_angstrom": [10.5, 10.5, 29.0], "elements": "Si O Si O O O O O O Si O O O O Si Si O Si O Si O O O O Si O Si Si O O Si O O Si Si Si O O O Si O Si O O O Si Si Si Si O O O O O O O O O O O Si Si O O Si O O Si O O O O O O O Hf Hf O O Hf O O O Hf O O Hf O Hf O O Hf O Hf O O Hf Hf O O Hf O O Hf O O O O Hf Hf Hf O O O O O Hf O Hf O O O O O O O O Hf Hf O O O Hf Hf Hf O O O O O O Hf Hf O O Ga O Ga Ga Sr Sr Sr O O O O Sr O O Ga O O", "tags": "000101000011010100011110011110011111011001010010000110010001110111100011112121111121212121212111112212112121222211122122222112111221221212221222111111111111111111", "positions_angstrom": [[9.522, 5.212, 6.542], [1.116, 10.161, 7.753], [8.882, 2.516, 6.536], [2.965, 1.815, 11.743], [2.77, 6.05, 5.71], [5.289, 0.141, 15.549], [8.828, 3.955, 5.759], [6.67, 3.954, 9.108], [2.35, 8.626, 5.828], [1.227, 9.735, 6.163], [0.365, 5.647, 11.852], [8.44, 5.505, 12.708], [7.623, 1.512, 6.268], [4.238, 8.324, 10.109], [9.323, 7.994, 6.482], [3.487, 4.519, 9.259], [2.025, 3.406, 5.448], [4.542, 7.228, 8.993], [2.175, 1.933, 7.498], [2.394, 0.361, 11.332], [6.372, 2.199, 10.996], [0.579, 1.78, 9.502], [5.002, 2.624, 13.154], [5.944, 7.46, 8.174], [6.15, 8.318, 6.794], [2.967, 9.528, 12.067], [9.246, 5.546, 11.358], [10.082, 7.767, 9.576], [2.693, 0.288, 9.731], [8.635, 5.38, 7.91], [1.447, 2.0, 6.041], [7.202, 9.418, 10.766], [0.788, 0.355, 11.634], [6.372, 9.295, 12.189], [10.366, 1.622, 10.957], [3.37, 2.583, 13.108], [1.71, 0.561, 5.32], [4.257, 3.15, 9.623], [5.245, 8.084, 12.373], [3.375, 7.465, 6.278], [9.518, 6.581, 5.7], [6.099, 1.647, 12.498], [7.717, 8.217, 6.374], [4.524, 5.737, 9.561], [3.365, 7.484, 7.904], [2.111, 4.739, 6.424], [1.651, 6.148, 10.996], [8.258, 4.146, 8.885], [6.875, 0.624, 7.435], [3.033, 4.495, 7.719], [9.944, 7.774, 7.988], [8.858, 0.992, 10.707], [10.275, 2.65, 12.138], [5.924, 9.937, 6.887], [8.842, 2.826, 8.133], [9.735, 9.274, 10.002], [4.935, 7.755, 5.823], [0.576, 4.932, 6.922], [10.242, 9.147, 5.794], [1.087, 7.294, 9.977], [8.396, 10.164, 9.896], [5.804, 2.671, 9.56], [5.98, 1.523, 8.427], [9.039, 6.863, 10.415], [3.779, 8.193, 11.644], [9.0, 4.323, 10.305], [7.297, 9.123, 13.515], [1.67, 0.915, 8.65], [10.326, 1.927, 6.164], [8.086, 10.448, 8.28], [2.226, 4.848, 10.225], [2.806, 6.903, 11.901], [8.431, 10.156, 15.836], [10.613, 6.212, 17.674], [1.687, 4.414, 23.39], [1.79, 9.918, 18.166], [8.692, 5.859, 21.86], [10.37, 3.623, 17.649], [5.293, 8.51, 18.877], [10.442, 7.476, 19.237], [3.535, 5.495, 17.948], [1.739, 0.817, 19.714], [6.936, 2.023, 21.384], [10.331, 2.377, 19.341], [1.681, 1.971, 23.328], [8.619, 3.41, 19.488], [3.436, 3.266, 22.967], [1.682, 8.567, 19.679], [6.937, 3.273, 22.971], [1.647, 6.072, 19.642], [5.19, 9.665, 23.387], [3.322, 2.179, 19.275], [10.434, 7.266, 21.37], [3.416, 7.203, 19.167], [8.73, 0.869, 19.665], [10.54, 8.904, 17.668], [8.807, 10.221, 17.83], [3.738, 1.287, 15.968], [6.94, 9.993, 21.574], [8.693, 9.671, 23.385], [6.93, 2.29, 19.187], [3.44, 4.737, 21.575], [5.017, 3.262, 18.894], [6.889, 7.221, 19.27], [10.437, 9.992, 21.563], [10.329, 2.221, 15.081], [3.435, 2.016, 21.379], [8.844, 5.348, 15.743], [5.19, 0.608, 21.865], [10.44, 8.52, 22.953], [1.688, 0.605, 21.852], [10.429, 2.02, 21.373], [10.461, 0.958, 17.825], [7.114, 3.537, 17.482], [8.72, 6.136, 19.606], [8.688, 1.978, 23.336], [5.19, 5.856, 21.864], [7.307, 1.409, 13.561], [3.442, 8.518, 22.957], [6.95, 7.271, 21.378], [3.444, 7.265, 21.374], [3.442, 9.989, 21.566], [5.184, 4.417, 23.395], [1.881, 0.122, 16.154], [2.852, 8.244, 17.504], [1.69, 7.223, 23.323], [5.225, 0.934, 19.848], [1.603, 4.735, 17.905], [8.708, 4.893, 17.62], [8.7, 7.227, 23.335], [6.939, 4.744, 21.581], [6.874, 6.129, 17.575], [8.688, 0.612, 21.858], [1.689, 5.851, 21.856], [5.363, 4.667, 17.323], [5.183, 1.974, 23.341], [1.703, 3.422, 19.55], [5.195, 7.224, 23.333], [8.69, 4.422, 23.392], [10.439, 4.738, 21.571], [5.211, 6.132, 19.772], [6.945, 8.521, 22.963], [10.436, 3.267, 22.963], [1.691, 9.665, 23.378], [8.366, 8.593, 18.89], [5.362, 10.242, 18.431], [4.46, 3.209, 16.039], [3.508, 4.624, 15.082], [6.931, 0.008, 14.853], [1.254, 7.546, 15.905], [9.67, 0.632, 13.648], [7.099, 6.422, 14.48], [3.724, 0.48, 17.939], [2.891, 4.099, 13.396], [2.799, 1.636, 14.273], [5.007, 5.618, 15.479], [10.417, 4.279, 14.059], [1.882, 5.163, 15.805], [2.343, 2.571, 17.274], [0.875, 1.755, 16.38], [5.48, 0.148, 12.277], [6.893, 0.628, 17.894]]}, "run_times": ["melt and quench of 2 cells with the learned potential PET-MAD, 64 runs (162 atoms): 2,303 to 5,479 s each on 4 vCPUs (AMD EPYC, Intel Xeon).", "r²SCAN relaxation, 128 runs (162 atoms): 106 to 926 s each on 16 vCPUs (AMD EPYC, Intel Xeon).", "HSE06 single point, 4 runs (162 atoms): 407 to 569 s each on 16 vCPUs (AMD EPYC)."]}